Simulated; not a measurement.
{"formula": "ZrVPt6", "space_group": "P4/mmm", "property": "magnetic moments under pressure", "method": {"name": "r²SCAN, from cells of slightly less and more volume with the shape and atoms relaxed, at 0 K", "program": "dft", "known_error": "In our tests of r²SCAN on three strongly magnetic metals, the net moment's fall with pressure was within 12% of the measured one in two of them, but three times too small in YFe₂, and in 29 crystals whose d ln m/d ln V was 1 or more, another meta-GGA found no magnetic order in half, and typically differed by a factor of two in the rest."}, "notes": ["The values leave out spin–orbit coupling.", "The remaining notes are on the crystal's structure and ground state.", "r²SCAN can give a metal moments that are too large, or that the real one lacks, and can choose the wrong order."], "values": {"log_moment_slope_with_log_volume": 1.07, "hydrostatic_bulk_modulus_GPa": 243}, "structure": {"cell": {"a": 3.967, "c": 7.925}, "sites": [["Zr", "1a", 0, 0, 0], ["V", "1b", 0, 0, 0.5], ["Pt", "1c", 0.5, 0.5, 0], ["Pt", "1d", 0.5, 0.5, 0.5], ["Pt", "4i", 0, 0.5, 0.2562]], "relaxed_in": "r²SCAN", "starting_structure": "a calculated one from the Alexandria database"}, "ground_state": {"method": "r²SCAN", "program": "dft", "energy_above_hull_meV_per_atom": 21, "magnetic_order": "ferromagnetic"}, "notes_on_the_results": {"notes": ["With 2% less and more volume (steps of 0.02 in ln V), and the shape and atoms relaxed, in the same magnetic order, the pressure changes by +5.10 and −4.61 GPa, which is a bulk modulus of 243 GPa. Each 1% of volume changes a by 0.34% and c by 0.32%.", "The integral of the spin density's size, which is 0.28 μB per atom, changes by −2.10% when squeezed and by +2.17% when stretched, so d ln m/d ln V is 1.07. The net moment changes by −0.016 and +0.015 μB per formula unit."]}, "run_times": {"this_property": ["r²SCAN relaxation in a fixed cell, 7 runs (8 atoms, 810 k-points, spin-polarised): from 15 s (1 step) to 35 s (3 steps) on 16 vCPUs (Intel Xeon), summing to 2.9 min."]}}